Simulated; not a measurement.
{"formula": "KZn4P3", "space_group": "R-3m", "property": "Bader charges", "method": {"name": "r²SCAN, with Bader's analysis of the density", "program": "our DFT code", "known_error": "In our tests on over 100 crystals, our DFT code's and VASP's mean charges of an element differed by 0.01 e in the median, and by about 0.3 e at most, in perchlorates, where our DFT code's match a calculation with all the electrons."}, "notes": ["Sites are numbered by element in the order of the structure's list, and are given only where an element's atoms differ by 0.05 e or more.", "A Bader charge is not an oxidation state: in a salt it's usually smaller, and in an alloy it also counts how the atoms share the space.", "Our own script averages the atoms' charges, and gives any maximum of the density on a bond between two like atoms of a non-metal or metalloid to those atoms."], "caution": "The crystal's structure or ground state is in some doubt; see the notes after the results.", "values": {"mean_charges_e": {"K": 0.78, "Zn": 0.65, "P": -1.13}, "charges_of_unlike_sites_e": {"Zn1": 0.69, "Zn2": 0.61, "P1": -1.18, "P2": -1.1}, "mean_basin_volumes_Å3": {"K": 20.8, "Zn": 14.6, "P": 26.7}}, "structure": {"cell": {"a": 4.015, "c": 34.23}, "sites": [["K", "3a", 0, 0, 0], ["Zn", "6c", 0, 0, 0.1964], ["Zn", "6c", 0, 0, 0.4134], ["P", "3b", 0, 0, 0.5], ["P", "6c", 0, 0, 0.265]], "relaxed_in": "r²SCAN", "starting_structure": "a measured one from the Crystallography Open Database"}, "ground_state": {"method": "r²SCAN", "program": "our DFT code", "energy_above_hull_meV_per_atom": 0, "magnetic_order": "none"}, "notes_on_the_results": {"notes": ["The remaining notes are on the crystal's structure and ground state.", "Learned potentials relaxed some other structures of this formula and put them higher, and DFT didn't calculate them, so one may still be lower.", "At its size, the gap in r²SCAN is typically 20 to 40% too narrow, by our tests, and can be under half the real one."]}, "run_times": {"this_property": ["Our DFT code, r²SCAN single point with Bader charges (8 atoms, 338 k-points): 7 s on 4 vCPUs (AMD EPYC)."]}}